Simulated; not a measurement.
{"formula": "SrGaPuO5", "space_group": "C2/c", "property": "magnetic ground state among collinear orders", "method": {"name": "r²SCAN", "program": "dft", "known_error": "On compounds of Ce, Yb and the actinides in our tests, it told rightly whether a magnet has a net moment or is an antiferromagnet in 29 of 41, and gave moments to 30 of 43 that have no magnetic order."}, "notes": ["The moments are spins alone, and a site's is that within a sphere whose radius is about 0.4 of its atom's shortest bond.", "A label such as O1 counts that element's sites, in the structure's order.", "The values with spin–orbit coupling rest on a further run, with no atom moved and the spins started along c. All the others leave it out. A small change in an actinide's spin doesn't show that the coupling matters little.", "A partly filled 5f shell has several states in r²SCAN, and a calculation can end in one that is up to 0.1 eV per atom above the lowest, with another gap and another ranking of the magnetic orders.", "The moments on plutonium are the spins alone, without the orbital moment, which opposes the spin and is usually as large or larger. The real moments on plutonium, and their order, may be quite different, or they may vanish.", "r²SCAN puts the filled 5f levels of plutonium too high and the empty ones too low, so the real gap may be much wider than r²SCAN's, as it was by 1.5 to 2 eV in our tests of three dioxides."], "caution": "Some of these results are doubtful; see the notes after them.", "structure": {"cell": {"a": 7.071, "b": 9.588, "c": 7.748, "beta": 113.41}, "sites": [["Sr", "4e", 0, 0.3365, 0.25], ["Ga", "4e", 0, 0.6847, 0.25], ["Pu", "4a", 0, 0, 0], ["O", "4e", 0, 0.0813, 0.25], ["O", "8f", 0.1067, 0.2064, 0.6136], ["O", "8f", 0.1858, 0.4402, 0.9144]], "relaxed_in": "r²SCAN", "starting_structure": "a calculated one from the Alexandria database"}, "values": {"magnetic_order": "ferromagnetic", "kind_of_order_is_decided_in_this_method": true, "net_moment_μB_per_formula_unit": 3.0, "magnetisation_T": 0.29, "site_moments_μB": {"Pu": 2.71, "O1": -0.06}, "with_spin_orbit": {"sizes_of_spin_moments_μB": {"Pu": 2.53}, "net_spin_moment_μB_per_formula_unit": 2.84}, "without_it_on_the_same_k_points": {"sizes_of_spin_moments_μB": {"Pu": 2.71}, "net_spin_moment_μB_per_formula_unit": 3.0}}, "ground_state": {"method": "r²SCAN", "program": "dft", "energy_above_hull_meV_per_atom": 60}, "notes_on_the_results": {"notes": ["By their coarse meshes of k-points, the list's energies can be several meV off.", "This is the lowest state found from ten collinear starts. The list's distances and energies, per Pu, are from rougher runs with fewer k-points, on the structure relaxed from parallel spins. With the full k-points, and relaxed only where that promised a gain, the best other state of short period (spins opposed in none of the pairs at 3.87 Å and all at 5.96 Å) lies 1.4 meV per Pu higher. An order that turns over less often, as with two layers up and two down, or unevenly, as with one spin in four, lies closer to parallel spins, at +0.9 meV per Pu with the full k-points, but isn't counted as the best other state. The list leaves out further states, from +9.3 up."]}}